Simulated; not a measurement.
{"material": "amorphous Hf₅₆La₃₇Si₇ oxide", "family": "amorphous high-κ oxides", "design": {"base": "Hf", "second": "La", "second_percent": 37, "third": "Si", "third_percent": 7, "fourth": null, "fourth_percent": 0, "nitrogen": 0}, "nominal_atomic_percent": {"Hf": 19.89, "La": 13.14, "O": 64.48, "Si": 2.49}, "method": "One cell of this glass, which learned potentials quenched from the melt and DFT then relaxed. One cell's values scatter about the glass's. Springs kept the hot anions from pairing. So fast a quench leaves more disorder than a real glass has, and the composition may really crystallise or unmix. VASP then calculated the cells in r²SCAN+rVV10 at one k-point, without spin. A cell counts as relaxed if no force is over 0.15 eV/Å. A learned potential proposes how the ions follow a strain or a field, and directions in which it slides are pinned. That can leave one cell's modulus a fifth too high. The moduli are Voigt's averages, an upper bound. Neighbours are counted within 1.32 times the cation's usual distance to its three nearest anions, and their means are over the cations. The mean bond length averages each kind of bond's median. The formation energy is from the elements' crystals and molecules, whose runs had their own cutoff and k-meshes, with no correction. The electrons' responses are plain r²SCAN's. The spectrum is of independent electrons on a finer mesh, with the empty bands raised by HSE06's shift. Tauc's line is fitted where α is 30,000 to 200,000 per cm, and no gap is given where it ends well below the cells' lowest transitions. The index is at 633 nm, from ε∞ in a finite field, with that spectrum's dispersion.", "check_against_measurements": {"summary": "Against measurements on dense films and bulk glasses of oxides and oxynitrides, this method's mean error, and its root-mean-square error in a change, were: density 1% low and 5% (45 cases); Young's modulus 18% low and 21% (29 cases); index 1% high and 3% (34 cases); dielectric constant κ 3% low and 37% (76 cases); Tauc gap 13% low and 23% (31 cases, and 1 with no value). Over amorphous materials of all sorts, they were 1% high and 2% for 50 bond lengths, and 1% high and 13% for 53 coordination numbers. No formation energy or thermal conductivity was compared.", "properties": {"density": {"bar": "met", "least_change_taken_as_resolved": "12%"}, "Young's modulus": {"bar": "missed, with an error in a change of 21% (23% among films), against a bar of 11% and 64% for predicting no change", "least_change_taken_as_resolved": "26%"}, "refractive index": {"bar": "missed, with an error in a change of 4.1% among films, against a bar of 3.5% and 19% for predicting no change", "least_change_taken_as_resolved": "7%"}, "dielectric constant κ": {"bar": "missed, with an error in a change of 37% (45% among films), against a bar of 15% and 90% for predicting no change", "least_change_taken_as_resolved": "57%"}, "Tauc gap": {"bar": "missed, with an error in a change of 23%, against a bar of 9% and 39% for predicting no change", "least_change_taken_as_resolved": "26%"}, "mean bond length": {"bar": "missed, with an error in a change of 2.7% among films, against a bar of 2% and 22% for predicting no change", "least_change_taken_as_resolved": "4%"}, "mean coordination number": {"bar": "missed, with an error in a change of 13% (15% among films), against a bar of 10% and 69% for predicting no change", "least_change_taken_as_resolved": "17%"}}}, "known_limit": "In the comparison with measurements, five of nine films with much La or Zr had a calculated κ of 1.6 to 1.8 times the measured one, though two of LaLuO₃ had a third too little. So a rise in κ that comes from adding either may not be real.", "atoms_in_the_cell": {"Hf": 20, "La": 14, "O": 65, "Si": 2}, "density_g_per_cm3": 7.502, "mean_coordination": 6.194, "mean_bond_length_angstrom": 2.239, "formation_energy_ev_per_atom": -3.713, "failures": ["It gave no elastic constants. They came out unstable, which this method's noise can cause."], "structure_from_the_learned_potential": {"cubic_cell_side_angstrom": 11.366, "positions_angstrom": {"Hf": [[7.049, 6.8, 5.602], [4.85, 2.104, 7.572], [1.464, 0.406, 10.784], [3.741, 10.545, 7.956], [2.222, 8.754, 5.591], [6.935, 4.302, 8.823], [7.05, 3.654, 5.567], [3.672, 10.195, 2.298], [0.97, 5.824, 5.139], [9.218, 1.031, 4.35], [0.311, 11.356, 6.264], [2.149, 5.95, 10.439], [7.878, 7.468, 9.057], [10.393, 5.339, 8.19], [1.035, 7.775, 1.561], [10.267, 5.668, 0.114], [3.468, 9.016, 10.739], [0.367, 11.208, 2.89], [3.798, 7.03, 3.505], [1.449, 3.215, 8.198]], "La": [[4.514, 2.744, 10.916], [9.685, 4.428, 3.376], [9.404, 2.001, 7.744], [10.146, 8.493, 5.722], [9.674, 1.719, 0.152], [6.689, 1.18, 2.21], [6.795, 11.031, 10.175], [3.318, 1.241, 4.759], [11.061, 8.922, 9.492], [6.738, 5.512, 0.643], [1.514, 3.629, 1.751], [9.065, 9.326, 1.446], [4.358, 6.508, 7.731], [6.138, 9.937, 4.889]], "O": [[0.088, 1.15, 4.46], [6.319, 6.092, 9.447], [5.416, 7.114, 2.065], [7.983, 8.427, 4.991], [9.517, 7.225, 7.843], [0.456, 1.596, 7.416], [6.198, 5.119, 6.72], [9.733, 10.828, 3.163], [5.765, 3.587, 1.882], [8.664, 4.375, 7.66], [4.583, 0.897, 9.045], [0.231, 9.566, 1.781], [8.924, 2.161, 2.593], [7.648, 5.213, 4.467], [11.196, 9.849, 7.472], [10.922, 3.536, 9.069], [7.18, 7.939, 0.328], [6.913, 3.583, 10.652], [2.019, 2.13, 9.936], [5.06, 9.463, 0.729], [4.862, 9.586, 9.35], [4.971, 3.703, 8.788], [2.797, 10.722, 0.526], [7.332, 0.484, 4.44], [3.725, 7.121, 9.973], [6.857, 9.342, 2.568], [0.601, 1.137, 1.23], [0.845, 7.549, 6.376], [4.859, 0.276, 6.481], [5.534, 0.913, 0.306], [3.644, 9.088, 4.087], [0.447, 4.688, 6.855], [3.042, 2.607, 6.878], [8.385, 1.28, 9.578], [2.291, 10.318, 9.405], [9.621, 0.182, 6.176], [1.587, 7.158, 3.476], [8.178, 11.337, 0.702], [3.091, 4.541, 0.169], [0.94, 5.831, 0.879], [3.055, 8.232, 1.672], [3.51, 2.557, 2.751], [8.593, 9.161, 9.749], [0.725, 4.326, 3.778], [3.67, 8.734, 7.055], [0.115, 6.181, 9.714], [3.933, 5.054, 3.228], [2.443, 4.958, 8.733], [8.846, 5.762, 9.987], [6.818, 2.527, 7.282], [5.421, 7.336, 4.805], [10.65, 3.806, 0.874], [10.436, 6.313, 4.762], [6.739, 7.747, 7.419], [8.881, 2.871, 5.278], [1.593, 8.093, 10.908], [2.997, 6.603, 5.438], [10.46, 7.624, 0.594], [5.414, 3.068, 4.467], [0.59, 9.825, 4.719], [2.328, 11.33, 3.179], [11.03, 11.187, 10.377], [8.8, 5.627, 1.543], [2.337, 10.824, 6.353], [4.934, 11.339, 3.333]], "Si": [[4.671, 3.648, 3.07], [6.12, 8.44, 1.45]]}}, "structure_relaxed_by_dft": {"cubic_cell_side_angstrom": 11.353, "positions_angstrom": {"Hf": [[7.035, 6.779, 5.583], [4.85, 2.105, 7.548], [1.463, 0.399, 10.774], [3.737, 10.539, 7.95], [2.226, 8.74, 5.599], [6.936, 4.292, 8.803], [7.052, 3.633, 5.553], [3.661, 10.174, 2.299], [0.972, 5.815, 5.126], [9.204, 1.032, 4.355], [0.318, 11.349, 6.266], [2.155, 5.95, 10.422], [7.862, 7.463, 9.048], [10.39, 5.348, 8.158], [1.031, 7.764, 1.546], [10.265, 5.656, 0.093], [3.47, 9.018, 10.72], [0.365, 11.197, 2.896], [3.787, 7.016, 3.491], [1.449, 3.212, 8.191]], "La": [[4.502, 2.741, 10.888], [9.67, 4.422, 3.366], [9.4, 2.013, 7.728], [10.136, 8.5, 5.718], [9.663, 1.71, 0.158], [6.667, 1.166, 2.215], [6.792, 11.015, 10.165], [3.322, 1.244, 4.747], [11.036, 8.912, 9.478], [6.737, 5.502, 0.638], [1.513, 3.613, 1.732], [9.052, 9.31, 1.439], [4.363, 6.485, 7.727], [6.119, 9.92, 4.903]], "O": [[0.087, 1.149, 4.469], [6.318, 6.079, 9.446], [5.393, 7.102, 2.051], [7.967, 8.425, 5.004], [9.518, 7.241, 7.843], [0.457, 1.59, 7.434], [6.211, 5.106, 6.714], [9.711, 10.816, 3.155], [5.774, 3.586, 1.882], [8.663, 4.389, 7.627], [4.556, 0.909, 9.029], [0.228, 9.546, 1.804], [8.891, 2.163, 2.602], [7.624, 5.194, 4.446], [11.199, 9.833, 7.462], [10.908, 3.555, 9.063], [7.169, 7.927, 0.314], [6.896, 3.578, 10.638], [2.006, 2.141, 9.948], [5.054, 9.459, 0.724], [4.875, 9.585, 9.337], [4.966, 3.71, 8.756], [2.783, 10.711, 0.533], [7.317, 0.504, 4.465], [3.725, 7.123, 9.951], [6.846, 9.32, 2.569], [0.616, 1.148, 1.243], [0.846, 7.532, 6.382], [4.866, 0.267, 6.475], [5.52, 0.905, 0.304], [3.639, 9.071, 4.09], [0.463, 4.671, 6.842], [3.032, 2.599, 6.864], [8.376, 1.293, 9.564], [2.285, 10.311, 9.399], [9.608, 0.17, 6.178], [1.579, 7.144, 3.465], [8.16, 11.316, 0.703], [3.093, 4.541, 0.165], [0.932, 5.817, 0.869], [3.049, 8.224, 1.667], [3.512, 2.537, 2.714], [8.572, 9.164, 9.746], [0.715, 4.324, 3.761], [3.666, 8.719, 7.062], [0.127, 6.187, 9.69], [3.909, 5.036, 3.232], [2.447, 4.957, 8.718], [8.842, 5.753, 9.953], [6.824, 2.522, 7.273], [5.406, 7.321, 4.793], [10.625, 3.799, 0.869], [10.418, 6.313, 4.762], [6.726, 7.731, 7.408], [8.893, 2.872, 5.28], [1.599, 8.086, 10.898], [2.984, 6.596, 5.427], [10.452, 7.615, 0.585], [5.398, 3.054, 4.464], [0.595, 9.817, 4.721], [2.323, 11.307, 3.186], [11.007, 11.159, 10.405], [8.8, 5.636, 1.529], [2.337, 10.821, 6.366], [4.925, 11.314, 3.338]], "Si": [[4.666, 3.638, 3.063], [6.109, 8.427, 1.44]]}}, "run_times": ["melt and quench on the learned potential PET-MAD-S 1.6 (with VASP's single points, to correct its pressure), 6 runs (96 to 101 atoms): 4,834 to 18,541 s each on 4 vCPUs (AMD EPYC, Intel Xeon).", "r²SCAN+rVV10 relaxation in VASP, 6 runs (96 to 101 atoms): 609 to 2,351 s each on 16 vCPUs (AMD EPYC, Intel Xeon).", "r²SCAN response to a field in VASP, 4 runs (96 to 101 atoms): 1,918 to 3,407 s each on 16 vCPUs (AMD EPYC, Intel Xeon).", "r²SCAN+rVV10 force constants in VASP, 4 runs (96 to 101 atoms): 778 to 1,382 s each on 16 vCPUs (AMD EPYC, Intel Xeon).", "r²SCAN+rVV10 elastic constants in VASP, 5 runs (96 to 101 atoms): 1,812 to 3,546 s each on 16 vCPUs (AMD EPYC, Intel Xeon).", "HSE06 levels in VASP, 4 runs (96 to 101 atoms): 384 to 562 s each on 16 vCPUs (AMD EPYC, Intel Xeon).", "r²SCAN optical spectrum in VASP, 4 runs (96 to 101 atoms): 865 to 1,741 s each on 16 vCPUs (AMD EPYC).", "r²SCAN+rVV10 elastic constants in VASP, with no result: 2,465 s on 16 vCPUs (AMD EPYC)."]}